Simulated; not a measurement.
{"formula": "EuGd2O4", "space_group": "Fd-3m", "property": "Mössbauer parameters", "of": {"nucleus": "155Gd"}, "method": {"name": "r²SCAN", "program": "dft", "known_error": "In our tests its isomer shifts missed 17 measured ones by 0.02 mm/s on average, of a range of 0.7."}, "notes": ["The parameters are for atoms at rest. Velocities are for the γ ray of 86.5 keV. The coupling is eQVzz, for the ground level's tabulated quadrupole moment Q of +1270 mb (Stone, IAEA, INDC(NDS)-0833, 2021).", "The isomer shift is against a source in SmPd₃, from the density at the nucleus by a straight line that is fitted to the measured shifts of 17 sites. Thirteen of those sites are in closely related silicides, and none is in an oxide. In our tests on three metals, Vzz was 0.4 to 1.6 times the measured one.", "Spin–orbit coupling is left out, which can move the gradients at and beside Eu and Gd. In our tests it moved some heavy elements' by next to nothing, and Bi's in Bi₂Se₃ by over half.", "The gradients are those of the magnetic state, whose order, uneven filling of the orbitals or slight distortion can give a site a gradient or an asymmetry that the structure's symmetry forbids.", "The remaining notes are on the crystal's structure and ground state.", "r²SCAN can make the volume of a compound of divalent Eu 5% too small.", "r²SCAN puts europium's filled 4f states too high, so the real gap may be much wider than r²SCAN's.", "r²SCAN can choose the wrong magnetic order, or give one to a crystal that really has none."], "caution": "The crystal's structure or ground state is in some doubt; see the notes after the results.", "structure": {"origin_choice": 2, "cell": {"a": 9.862}, "sites": [["Eu", "8a", 0.125, 0.125, 0.125], ["Gd", "16d", 0.5, 0.5, 0.5], ["O", "32e", 0.2647, 0.2647, 0.2647]], "relaxed_in": "r²SCAN", "starting_structure": "a calculated one from the Open Quantum Materials Database"}, "values": {"sites": {"Gd": {"isomer_shift_mm_per_s": 0.49, "quadrupole_coupling_mm_per_s": -6.39, "Vzz_1e21_V_per_m2": -14.5, "asymmetry": 0.0, "Vzz_axis": "along ⟨111⟩"}}}, "ground_state": {"method": "r²SCAN", "program": "dft", "energy_above_hull_meV_per_atom": 36, "magnetic_order": "antiferromagnetic", "kind_of_order_is_decided_in_this_method": false}, "notes_on_the_results": {"notes": ["No hyperfine field is given, since in our tests at Eu and Gd its contact part was 3 to 8 times the whole measured field.", "The remaining notes are on the crystal's structure and ground state.", "Another structure of this formula, one built by analogy with a form of EuY₂O₄, in space group Pnma, lies 12 meV per atom below the crystal.", "The magnetic order is undecided, since the lowest states are too close to rank with confidence.", "The gap depends on the order: in r²SCAN and on the same k-points, another state, with a net moment of 7.0 μB per formula unit, has a gap that is 0.15 eV narrower."]}, "run_times": {"this_property": ["r²SCAN single point with electric field gradients (14 atoms, 6×6×6 k-mesh, spin-polarised): 3.8 min on 16 vCPUs (Intel Xeon)."]}}